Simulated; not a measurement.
{"formula": "NiS", "space_group": "P6_3/mmc", "property": "the elastic constants, and the bulk, shear and Young's moduli", "method": {"name": "small strains, starting from the crystal as relaxed in PBE+U (U = 6.2 eV on Ni)", "program": "our DFT code", "run_in": "PBE+U", "as_run": ["Our DFT code strained the relaxed crystal, in PBE+U."], "in_general": "The cell is strained slightly along each independent direction, its atoms are relaxed, and the elastic constants are read from the stresses, in the ground state's own method and magnetic order. The moduli are Hill's means for a dense polycrystal at 0 K. They say how a perfect crystal gives at first, and nothing of when it yields or breaks. Our DFT code, VASP or ABINIT gives the forces and stresses, and our own scripts fit the constants to them. Outside our DFT code they also relax the atoms, and they correct VASP's stress for its cutoff."}, "notes": ["Our DFT code strained the relaxed crystal, in PBE+U."], "structure": {"cell": {"a": 3.534, "c": 5.631}, "sites": [["Ni", "2a", 0, 0, 0], ["S", "2c", "1/3", "2/3", 0.25]], "relaxed_in": "PBE+U (U = 6.2 eV on Ni)", "starting_structure": "a measured one from the Crystallography Open Database"}, "values": {"bulk_modulus_in_GPa": 93, "shear_modulus_in_GPa": 38, "Young's_modulus_in_GPa": 101}, "notes_on_the_results": {"notes": ["Elastic constants in GPa (atoms relaxed under strains of about 1%, x along a and y in the plane of a and b): C₁₁ = 154, C₁₂ = 72.1, C₁₃ = 57.2, C₃₃ = 160, C₄₄ = 30.5.", "A polycrystal, by Hill's mean: bulk modulus 93.4 GPa, shear modulus 38.3 GPa, Young's modulus 101 GPa, Poisson's ratio 0.32."]}, "run_times": {"this_calculation": ["Our DFT code, PBE+U relaxation in a fixed cell for the elastic constants, 5 runs (4 atoms, 320 k-points, spin-polarised): from 4 s (1 step) to 7 s (2 steps) on 4 vCPUs (AMD EPYC), summing to 26 s."]}}